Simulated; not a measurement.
{"formula": "CaCd3O4", "space_group": "Pm-3m", "property": "effective masses", "method": {"name": "r²SCAN without spin–orbit coupling or phonons, as the bare bands' conductivity masses, averaged over each edge's carriers at 300 K", "program": "The DFT code and BoltzTraP2 26.3.1"}, "notes": ["The distance to the next band is the least at one k-point, among the states within 0.1 eV of the edge.", "The remaining notes are on the crystal's structure and ground state.", "The gap of an oxide of Zn, Cd, In or tetravalent Sn in r²SCAN is often half the real one."], "caution": "Some of these results are doubtful; see the notes after them.", "structure": {"cell": {"a": 4.724}, "sites": [["Ca", "1a", 0, 0, 0], ["Cd", "3c", 0, 0.5, 0.5], ["O", "1b", 0.5, 0.5, 0.5], ["O", "3d", 0.5, 0, 0]], "relaxed_in": "r²SCAN", "starting_structure": "a calculated one from the Open Quantum Materials Database"}, "values": {"electron_mass_mₑ": 0.18, "electron_density_of_states_mass_mₑ": 0.17, "effective_density_of_conduction_states_at_300_K_per_cm3": 1.8e+18, "conduction_bottom_at": "Γ", "distance_to_the_next_conduction_band_eV": 3.78, "hole_mass_mₑ": 1.0, "hole_density_of_states_mass_mₑ": 2.9, "effective_density_of_valence_states_at_300_K_per_cm3": 1.3e+20, "valence_top_at": "R", "distance_to_the_next_valence_band_eV": 0.0}, "ground_state": {"method": "r²SCAN", "program": "dft", "energy_above_hull_meV_per_atom": 1, "magnetic_order": "none"}, "notes_on_the_results": {"notes": ["Three bands meet at the valence top, to within 5 meV.", "The gap of these bands, 0.44 eV, is well under HSE06's with spin–orbit coupling, 1.21, so a light band's mass is probably too light."], "on_the_method": {"known_error": "These bands' gap is far from HSE06's, which our tests don't cover, and a light band's mass can then be off by a factor of two or more."}}, "run_times": {"this_property": ["r²SCAN single point with band energies, 4 runs (8 atoms, 256 k-points): from 8 s (bands at 28 k-points) to 13 s (bands at 211 k-points) on 4 vCPUs (Intel Xeon), summing to 43 s.", "r²SCAN single point with band energies, 2 runs (8 atoms, 256 k-points, bands at 320 k-points): 8 to 10 s each on 16 vCPUs (Intel Xeon).", "BoltzTraP2, band interpolation and Boltzmann transport (8 atoms, 7 bands, 399 irreducible k-points): 22 s on 4 vCPUs (AMD EPYC).", "Together these used 9.1 vCPU-minutes."]}}